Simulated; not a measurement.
{"material": "amorphous Hf₇₂Si₂₈ oxynitride with 11% N", "family": "amorphous high-κ oxides", "design": {"base": "Hf", "second": "Si", "second_percent": 28, "third": null, "third_percent": 0, "fourth": null, "fourth_percent": 0, "nitrogen": 11}, "nominal_atomic_percent": {"Hf": 24.86, "N": 7.2, "O": 58.27, "Si": 9.67}, "method": "One cell of this glass, which learned potentials quenched from the melt and DFT then relaxed. One cell's values scatter about the glass's. Springs kept the hot anions from pairing. So fast a quench leaves more disorder than a real glass has, and the composition may really crystallise or unmix. VASP then calculated the cells in r²SCAN+rVV10 at one k-point, without spin. A cell counts as relaxed if no force is over 0.15 eV/Å. A learned potential proposes how the ions follow a strain or a field, and directions in which it slides are pinned. That can leave one cell's modulus a fifth too high. The moduli are Voigt's averages, an upper bound. Neighbours are counted within 1.32 times the cation's usual distance to its three nearest anions, and their means are over the cations. The mean bond length averages each kind of bond's median. The formation energy is from the elements' crystals and molecules, whose runs had their own cutoff and k-meshes, with no correction. The electrons' responses are plain r²SCAN's. The spectrum is of independent electrons on a finer mesh, with the empty bands raised by HSE06's shift. Tauc's line is fitted where α is 30,000 to 200,000 per cm, and no gap is given where it ends well below the cells' lowest transitions. The index is at 633 nm, from ε∞ in a finite field, with that spectrum's dispersion.", "check_against_measurements": {"summary": "Against measurements on dense films and bulk glasses of oxides and oxynitrides, this method's mean error, and its root-mean-square error in a change, were: density 1% low and 5% (45 cases); Young's modulus 18% low and 21% (29 cases); index 1% high and 3% (34 cases); dielectric constant κ 3% low and 37% (76 cases); Tauc gap 13% low and 23% (31 cases, and 1 with no value). Over amorphous materials of all sorts, they were 1% high and 2% for 50 bond lengths, and 1% high and 13% for 53 coordination numbers. No formation energy or thermal conductivity was compared.", "properties": {"density": {"bar": "met", "least_change_taken_as_resolved": "12%"}, "Young's modulus": {"bar": "missed, with an error in a change of 21% (23% among films), against a bar of 11% and 64% for predicting no change", "least_change_taken_as_resolved": "26%"}, "refractive index": {"bar": "missed, with an error in a change of 4.1% among films, against a bar of 3.5% and 19% for predicting no change", "least_change_taken_as_resolved": "7%"}, "dielectric constant κ": {"bar": "missed, with an error in a change of 37% (45% among films), against a bar of 15% and 90% for predicting no change", "least_change_taken_as_resolved": "57%"}, "Tauc gap": {"bar": "missed, with an error in a change of 23%, against a bar of 9% and 39% for predicting no change", "least_change_taken_as_resolved": "26%"}, "mean bond length": {"bar": "missed, with an error in a change of 2.7% among films, against a bar of 2% and 22% for predicting no change", "least_change_taken_as_resolved": "4%"}, "mean coordination number": {"bar": "missed, with an error in a change of 13% (15% among films), against a bar of 10% and 69% for predicting no change", "least_change_taken_as_resolved": "17%"}}}, "atoms_in_the_cell": {"Hf": 24, "N": 6, "O": 57, "Si": 9}, "density_g_per_cm3": 7.595, "youngs_modulus_gpa": 147.022, "mean_coordination": 5.606, "mean_bond_length_angstrom": 2.012, "formation_energy_ev_per_atom": -3.297, "static_dielectric_constant": 14.207, "refractive_index": 2.0, "tauc_gap_ev": 4.772, "bulk_modulus_gpa": 133.458, "shear_modulus_gpa": 55.843, "electronic_dielectric_constant": 3.883, "hse06_gap_between_levels_at_gamma_ev": 4.732, "failures": [], "structure_from_the_learned_potential": {"cubic_cell_side_angstrom": 10.664, "positions_angstrom": {"Hf": [[9.226, 4.515, 7.552], [9.985, 8.79, 2.749], [6.685, 8.994, 1.826], [6.82, 4.221, 10.241], [10.102, 7.797, 7.285], [0.468, 10.033, 10.391], [7.309, 9.561, 5.15], [2.891, 9.497, 1.804], [4.51, 7.135, 3.72], [4.626, 1.197, 6.851], [9.508, 4.393, 1.492], [5.526, 0.465, 10.41], [4.623, 8.69, 7.262], [1.753, 2.993, 6.201], [8.709, 1.41, 1.408], [7.494, 2.514, 5.044], [9.64, 5.224, 4.537], [10.217, 1.018, 4.265], [9.727, 7.044, 10.366], [2.96, 4.079, 8.956], [4.415, 6.166, 0.428], [0.063, 2.288, 9.448], [2.011, 9.026, 5.192], [1.467, 6.126, 2.616]], "N": [[6.456, 2.137, 6.847], [1.916, 3.038, 10.327], [0.708, 8.142, 9.497], [1.109, 0.562, 8.883], [8.922, 3.696, 5.678], [8.752, 2.808, 8.617]], "O": [[0.858, 8.852, 1.438], [5.941, 4.877, 1.398], [0.61, 3.576, 7.919], [9.546, 0.532, 10.392], [6.344, 3.228, 3.604], [8.17, 5.11, 3.005], [7.305, 5.283, 8.112], [0.596, 1.277, 6.348], [6.47, 2.146, 9.588], [2.57, 8.079, 3.24], [3.847, 8.156, 5.48], [7.008, 0.385, 1.377], [10.092, 0.243, 2.381], [0.611, 9.416, 6.837], [0.28, 9.724, 4.35], [2.958, 2.328, 2.306], [6.118, 6.506, 9.905], [3.139, 8.027, 0.289], [2.792, 5.877, 4.425], [8.603, 8.693, 6.258], [4.72, 4.376, 9.836], [4.172, 1.755, 0.152], [4.824, 10.637, 8.509], [8.539, 5.375, 10.647], [1.994, 0.432, 0.806], [5.579, 10.177, 6.059], [8.963, 8.575, 9.0], [5.021, 6.654, 7.365], [2.766, 10.655, 3.628], [9.329, 6.269, 6.168], [3.525, 2.114, 5.09], [1.233, 2.2, 4.182], [2.783, 10.466, 6.561], [6.653, 8.243, 7.98], [0.238, 5.988, 0.952], [8.708, 8.153, 1.165], [1.342, 7.223, 6.204], [8.345, 0.656, 5.155], [3.276, 5.689, 1.957], [4.749, 9.994, 1.334], [10.019, 6.124, 8.549], [8.989, 2.32, 3.278], [0.254, 4.561, 3.016], [8.13, 9.34, 3.316], [5.798, 5.702, 3.95], [7.778, 3.204, 1.032], [0.813, 4.721, 5.51], [3.184, 2.461, 7.631], [10.238, 2.757, 0.722], [7.637, 0.152, 8.33], [3.094, 8.382, 8.391], [2.71, 6.037, 9.625], [6.679, 9.293, 10.288], [5.885, 8.671, 3.824], [10.54, 7.06, 3.637], [5.295, 7.449, 1.773], [2.776, 4.876, 6.932]], "Si": [[2.303, 7.636, 9.565], [1.292, 0.133, 7.316], [6.525, 4.683, 2.933], [7.534, 9.312, 8.922], [2.694, 1.988, 0.709], [7.418, 1.819, 8.246], [2.026, 5.796, 5.838], [6.304, 6.559, 8.298], [2.722, 1.631, 3.737]]}}, "structure_relaxed_by_dft": {"cubic_cell_side_angstrom": 10.655, "positions_angstrom": {"Hf": [[9.237, 4.504, 7.549], [9.967, 8.797, 2.75], [6.68, 8.997, 1.832], [6.827, 4.207, 10.224], [10.103, 7.783, 7.28], [0.446, 10.008, 10.374], [7.306, 9.556, 5.151], [2.877, 9.496, 1.802], [4.498, 7.114, 3.705], [4.622, 1.202, 6.845], [9.509, 4.395, 1.492], [5.51, 0.459, 10.406], [4.622, 8.692, 7.235], [1.738, 2.987, 6.213], [8.7, 1.414, 1.412], [7.487, 2.509, 5.039], [9.639, 5.217, 4.526], [10.21, 1.014, 4.274], [9.706, 7.03, 10.36], [2.978, 4.068, 8.959], [4.427, 6.175, 0.428], [0.055, 2.275, 9.45], [2.006, 9.012, 5.18], [1.472, 6.148, 2.604]], "N": [[6.449, 2.149, 6.852], [1.888, 3.05, 10.326], [0.71, 8.127, 9.474], [1.117, 0.554, 8.887], [8.928, 3.678, 5.671], [8.73, 2.818, 8.641]], "O": [[0.849, 8.831, 1.435], [5.95, 4.894, 1.388], [0.583, 3.564, 7.913], [9.531, 0.54, 10.378], [6.336, 3.208, 3.583], [8.165, 5.103, 2.997], [7.302, 5.273, 8.109], [0.58, 1.27, 6.355], [6.456, 2.134, 9.592], [2.558, 8.074, 3.233], [3.837, 8.153, 5.458], [6.996, 0.39, 1.366], [10.086, 0.241, 2.377], [0.609, 9.403, 6.833], [0.278, 9.722, 4.348], [2.967, 2.315, 2.303], [6.101, 6.52, 9.879], [3.138, 8.039, 0.281], [2.786, 5.87, 4.427], [8.601, 8.67, 6.247], [4.73, 4.364, 9.839], [4.132, 1.742, 0.105], [4.825, 10.611, 8.493], [8.528, 5.374, 10.634], [1.967, 0.427, 0.81], [5.57, 10.186, 6.033], [8.962, 8.571, 9.009], [5.03, 6.654, 7.317], [2.761, 10.641, 3.627], [9.341, 6.246, 6.168], [3.541, 2.101, 5.093], [1.24, 2.196, 4.194], [2.78, 10.456, 6.55], [6.654, 8.243, 7.964], [0.244, 5.985, 0.946], [8.691, 8.151, 1.169], [1.334, 7.212, 6.198], [8.346, 0.657, 5.169], [3.307, 5.735, 1.991], [4.74, 9.998, 1.346], [10.007, 6.12, 8.549], [8.981, 2.316, 3.28], [0.258, 4.573, 3.01], [8.124, 9.375, 3.311], [5.795, 5.69, 3.949], [7.776, 3.209, 1.035], [0.813, 4.707, 5.51], [3.174, 2.457, 7.633], [10.227, 2.749, 0.731], [7.646, 0.154, 8.314], [3.092, 8.354, 8.357], [2.723, 6.028, 9.629], [6.67, 9.286, 10.279], [5.904, 8.635, 3.833], [10.541, 7.067, 3.641], [5.291, 7.464, 1.765], [2.763, 4.87, 6.951]], "Si": [[2.308, 7.626, 9.55], [1.292, 0.124, 7.317], [6.519, 4.672, 2.924], [7.53, 9.31, 8.916], [2.671, 1.984, 0.707], [7.409, 1.822, 8.248], [2.026, 5.785, 5.842], [6.302, 6.554, 8.272], [2.729, 1.628, 3.742]]}}, "run_times": ["melt and quench on the learned potential PET-MAD-S 1.6 (with VASP's single points, to correct its pressure), 6 runs (96 to 104 atoms): 7,064 to 12,936 s each on 4 vCPUs (AMD EPYC).", "r²SCAN+rVV10 relaxation in VASP, 6 runs (96 to 104 atoms): 384 to 707 s each on 16 vCPUs (AMD EPYC, Intel Xeon).", "r²SCAN response to a field in VASP, 4 runs (96 to 104 atoms): 875 to 1,916 s each on 16 vCPUs (AMD EPYC, Intel Xeon).", "r²SCAN+rVV10 force constants in VASP, 4 runs (96 to 104 atoms): 448 to 740 s each on 16 vCPUs (AMD EPYC).", "r²SCAN+rVV10 elastic constants in VASP, 6 runs (96 to 104 atoms): 861 to 1,071 s each on 16 vCPUs (AMD EPYC, Intel Xeon).", "HSE06 levels in VASP, 4 runs (96 to 104 atoms): 125 to 291 s each on 16 vCPUs (AMD EPYC, Intel Xeon).", "r²SCAN optical spectrum in VASP, 4 runs (96 to 104 atoms): 580 to 1,079 s each on 16 vCPUs (AMD EPYC, Intel Xeon)."]}